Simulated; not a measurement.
{"formula": "Ce3Ni4Si4", "space_group": "Immm", "property": "plasma frequency and Fermi velocity", "method": {"name": "r²SCAN", "program": "The DFT code and BoltzTraP2 26.3.1", "known_error": "In our tests on 28 metals, its plasma frequencies missed the measured ones by 13% in the median and were mostly too high, most of all in the magnets Fe and FeSn, at 1.7 and 2.6 times the measured."}, "notes": ["BoltzTraP2 interpolated the bands from 507 irreducible k-points. The sums over the Fermi surface are at 300 K, without spin–orbit coupling. The plasma frequency is Drude's, unscreened. All electrons are taken to have one mean free path λ, which isn't calculated. Correlations that make electrons heavier are left out.", "These are the figures of the magnetic order that is given, and can change much with that order.", "Where Ce's 4f states lie at the Fermi level, their correlation can make the real velocity and plasma frequency far lower.", "The remaining notes are on the crystal's structure and ground state.", "r²SCAN leaves the 4f electron of trivalent Ce at the Fermi level, which can make an insulator a metal. A partly filled 4f shell has several states in r²SCAN, and a calculation can end in one that is up to 0.1 eV per atom above the lowest.", "r²SCAN can give a metal moments that are too large, or that the real one lacks, and can choose the wrong order."], "values": {"plasma_frequency_eV": 2.38, "rms_fermi_velocity_1e5_m_per_s": 2.0, "resistivity_times_mean_free_path_1e-16_ohm_m2": 19.6, "lowest_plasma_frequency_eV": 1.42, "highest_plasma_frequency_eV": 2.9, "resistivity_times_mean_free_path_along_best_axis_1e-16_ohm_m2": 13.4, "resistivity_times_mean_free_path_along_worst_axis_1e-16_ohm_m2": 40.7}, "structure": {"cell": {"a": 4.024, "b": 4.04, "c": 23.23}, "sites": [["Ce", "2a", 0, 0, 0], ["Ce", "4j", 0.5, 0, 0.3499], ["Ni", "4i", 0, 0, 0.249], ["Ni", "4j", 0.5, 0, 0.0984], ["Si", "4i", 0, 0, 0.4484], ["Si", "4j", 0.5, 0, 0.1991]], "relaxed_in": "r²SCAN", "starting_structure": "a calculated one from the Materials Project"}, "ground_state": {"method": "r²SCAN", "program": "dft", "energy_above_hull_meV_per_atom": 0, "magnetic_order": "antiferromagnetic"}, "notes_on_the_results": {"notes": ["The plasma frequency is 2.90 eV along a, 2.55 along b and 1.42 along c, with a root mean square of 2.38. On their own k-mesh, these sums have 0.93 states per eV and atom at the Fermi level.", "The resistivity times λ is 13.4 × 10⁻¹⁶ Ω m² along a, 18.5 along b and 40.7 along c, with a harmonic mean of 19.6."]}, "run_times": {"this_property": ["r²SCAN single point with band energies, 5 runs (11 atoms, 528 k-points, spin-polarised): from 30 s (bands at 186 k-points) to 2.2 min (bands at 507 k-points) on 16 vCPUs, summing to 7.2 min.", "BoltzTraP2, band interpolation and Boltzmann transport, 3 runs (11 atoms, 30 bands): from 6 s (186 irreducible k-points) to 15 s (507 irreducible k-points) on 4 vCPUs (AMD EPYC), summing to 28 s.", "Together these used 1.9 vCPU-hours."]}}